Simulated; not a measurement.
{"formula": "HfMnAu4", "space_group": "C2/m", "property": "electric field gradients and quadrupole couplings", "method": {"name": "r²SCAN", "program": "dft", "known_error": "These runs use the DFT code's usual PAW data, as the ground state did."}, "notes": ["The gradients are for atoms at rest. Vzz is the tensor's principal value of largest size. A coupling is the size of eQVzz/h, for the isotope's tabulated quadrupole moment Q (Stone, IAEA, INDC(NDS)-0833, 2021). A site's number counts its element's sites in the structure's order.", "Spin–orbit coupling is left out, which can move the gradients at and beside Hf and Au. In our tests it moved some heavy elements' by next to nothing, and Bi's in Bi₂Se₃ by over half.", "The gradients are those of the magnetic state, whose order, uneven filling of the orbitals or slight distortion can give a site a gradient or an asymmetry that the structure's symmetry forbids. Where it makes a site's atoms differ, the largest is given. An NQR line leaves out the hyperfine field of that order, which would split it.", "The remaining notes are on the crystal's structure and ground state.", "r²SCAN can give a metal moments that are too large, or that the real one lacks, and can choose the wrong order."], "caution": "Some of these results are doubtful; see the notes after them.", "structure": {"cell": {"a": 9.353, "b": 3.511, "c": 6.949, "beta": 111.42}, "sites": [["Hf", "2a", 0, 0, 0], ["Mn", "2c", 0, 0, 0.5], ["Au", "4i", 0.3358, 0, 0.1707], ["Au", "4i", 0.338, 0, 0.6656]], "relaxed_in": "r²SCAN", "starting_structure": "a guess, made by putting other elements into another crystal's structure, and relaxing or resizing it with learned potentials"}, "values": {"sites": {"Hf": {"Vzz_1e21_V_per_m2": 6.09, "asymmetry": 0.16, "isotope": "177Hf", "quadrupole_coupling_size_MHz": 497, "highest_NQR_line_MHz": 106}, "Mn": {"Vzz_1e21_V_per_m2": 0.78, "asymmetry": 0.86, "isotope": "55Mn", "quadrupole_coupling_size_MHz": 6.24, "highest_NQR_line_MHz": 1.69}, "Au1": {"Vzz_1e21_V_per_m2": -13.2, "asymmetry": 0.51, "Vzz_axis": "along its bonds to Au and Hf", "isotope": "197Au", "quadrupole_coupling_size_MHz": 175, "highest_NQR_line_MHz": 91.0}, "Au2": {"Vzz_1e21_V_per_m2": -13.7, "asymmetry": 0.05, "Vzz_axis": "along its bonds to Au and Mn", "isotope": "197Au", "quadrupole_coupling_size_MHz": 181, "highest_NQR_line_MHz": 90.6}}}, "ground_state": {"method": "r²SCAN", "program": "dft", "energy_above_hull_meV_per_atom": 0, "magnetic_order": "ferromagnetic"}, "notes_on_the_results": {"notes": ["By Löwdin's projections in the DFT code, Au1's d orbitals hold 9.62 electrons, and dxy + dx²−y² − (dxz + dyz)/2 − dz² is +0.05, with z along the axis of Vzz; Au2's d orbitals hold 9.65 electrons, and dxy + dx²−y² − (dxz + dyz)/2 − dz² is +0.01, with z along the axis of Vzz. These counts move charge from anions to cations, so they compare only between sites with like neighbours, and to about 0.03 electron. A positive imbalance makes Vzz more positive, but uneven p orbitals, which aren't counted, often outweigh it.", "The gradient at Au1 and Au2 is less sure than the known error says. Those of linear gold(I) were 11 to 38% too small, and those of square-planar gold(III) up to 1.9 mm/s off, most of all where the measured one is near zero.", "At Hf and Mn, a coarser mesh of k-points may change the gradient by up to a quarter, or by 0.04 × 10²¹ V/m² where it is small.", "Where the asymmetry is near 1, Vzz's sign and axis say little."]}, "run_times": {"this_property": ["r²SCAN single point with electric field gradients (6 atoms, 3,840 k-points, spin-polarised): 88 s on 16 vCPUs (Intel Xeon).", "r²SCAN single point with electric field gradients on a coarser k-mesh as a check (6 atoms, 1,728 k-points, spin-polarised): 3.0 min on 16 vCPUs (Intel Xeon).", "r²SCAN single point (6 atoms, 960 k-points, spin-polarised): 57 s on 16 vCPUs (AMD EPYC).", "Together these used 87 vCPU-minutes."]}}